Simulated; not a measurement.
{"formula": "TaRhGe", "space_group": "Pnma", "property": "dilute substitutional solute", "of": {"solute": "Ba"}, "method": {"name": "r²SCAN supercell, relaxed in a fixed cell and corrected for its strain", "program": "dft", "known_error": "In pure non-magnetic metals, plain r²SCAN missed 22 measured heats of solution by 0.13 eV on average and up to 0.5, 32 changes of volume by 0.6 Å³ and up to 3.8, with transition metals' the worst, and 18 bindings with a vacancy by 0.07 eV and up to 0.2, and all three heats at saturation were 0.3 to 0.7 eV too high; no compound was checked."}, "notes": ["One atom of Ba took the place of one of Ta or Ge or Rh in a supercell of 48 atoms that repeats every 9.8 Å, and the atoms were relaxed in the fixed cell. Each of three unlike sites was calculated.", "The values leave out spin–orbit coupling.", "The remaining notes are on the crystal's structure and ground state.", "A real form can lie above another if it is made at high pressure or temperature. DFT can also misrank two forms, as r²SCAN puts rutile above anatase, and hcp Co above bcc."], "values": {"replaces": "Ta", "heat_of_solution_from_its_element_eV": 3.56, "chemical_potential_of_the_replaced_atom_for_that_heat_from_its_element_eV": -0.65, "heat_of_solution_at_saturation_eV": 5.05, "change_of_volume_Å3_per_solute_atom": 17.8}, "structure": {"cell": {"a": 6.432, "b": 3.827, "c": 7.426}, "sites": [["Ta", "4c", 0.0279, 0.25, 0.1777], ["Rh", "4c", 0.1436, 0.25, 0.5632], ["Ge", "4c", 0.26, 0.25, 0.8759]], "relaxed_in": "r²SCAN", "starting_structure": "a calculated one from the Materials Project"}, "ground_state": {"method": "r²SCAN", "program": "dft", "energy_above_hull_meV_per_atom": 27, "magnetic_order": "none"}, "notes_on_the_results": {"notes": ["Its heat of solution on Ta is 3.56 eV, counted from bcc Ba (space group Im-3m). That is for the growth of the host that favours the solute most, with a chemical potential, counted from the element at 0 K, of −0.65 eV for Ta, in equilibrium with solid RhGe from the Materials Project. The heat would be 7.08 eV on Ge and 7.66 eV on Rh, in the growth that favours each. So those differences needn't be site preferences. The Ba prefers the site of Ta to that of Rh by 4.10 eV where the host is grown poorest in Ta or Rh, and the site of Ta to that of Ge by 3.12 eV where it is poorest in Ge. At saturation the heat on Ta is 5.05 eV, with chemical potentials, counted from the elements at 0 K, of −1.09 eV for Ba and −0.25 eV for Ta, in equilibrium with solid Ta₅Ge₃ from our own calculations, solid TaRh₂ from our own calculations and solid BaRh₂Ge₂ from the Materials Project. That heat depends on how stable solid Ta₅Ge₃ and solid TaRh₂ really are, for which only a predicted structure was used. The higher the heat at saturation, the less dissolves.", "With the Ba on Ta, relaxing moves the nearest atoms: 5 Ge by 0.14 Å outwards on average; 6 Rh by 0.06 Å outwards on average. The Ba ends 0.05 Å off the site, and as nearest neighbours has 5 Ge at 2.84 to 2.89 Å, 6 Rh at 2.98 to 3.09 Å and 2 Ta at 3.38 Å. By the cell's stress and the host's bulk modulus, each atom of Ba would swell the crystal by 17.8 Å³, or 117% of a mean atom's volume. For the fixed cell's strain, 0.21 eV has been taken off its energy there. For a large misfit, larger cells changed the heats by up to 0.2 eV in our three tests, and may change them by more. This state has no moments, and no run started with one on the solute.", "On Ge the Ba would change the volume by +15.3 Å³, ends 0.63 Å off the site, and has 3 Ta at 2.59 to 2.69 Å and 4 Rh at 2.61 to 3.01 Å. On Rh it would change the volume by +22.4 Å³, ends 0.56 Å off the site, and has 2 Rh at 2.70 Å, 4 Ge at 2.75 to 2.85 Å and 2 Ta at 2.86 Å.", "No site between the atoms was calculated. Each cell was relaxed again after the Ba had been pushed 0.3 Å off its place, so that no symmetry could hold it. That gained no more than 0.02 eV. A lower form may still have been missed. Zero-point motion and the entropy of vibrations are left out.", "The remaining notes are on the crystal's structure and ground state.", "The crystal lies 27 meV per atom above another structure of this formula, one built by analogy with a form of TaRhSn, in space group F-43m."]}, "run_times": {"this_property": ["Choice of a supercell: 2 s on 16 vCPUs (AMD EPYC).", "r²SCAN single point, 9 runs: from 11 s (12 atoms, 864 k-points) to 3.5 min (48 atoms, 6×6×6 k-mesh) on 16 vCPUs, summing to 13 min.", "r²SCAN relaxation in a fixed cell, 9 runs (48 atoms, 3×3×3 k-mesh): from 42 s to 2.1 min (both of those: 5 steps) on 16 vCPUs, summing to 11 min.", "Together these used 6.3 vCPU-hours.", "Its runs, timed or not, include those on the perfect crystal, but not any shared ones behind its elements' energies and its competing phases."]}}